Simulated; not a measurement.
{"formula": "Cs6MgCl8", "space_group": "Fm-3m", "property": "electric field gradients and quadrupole couplings", "method": {"name": "r²SCAN+rVV10", "program": "dft", "known_error": "In our tests on 74 crystals, 83 quadrupole couplings of various elements lay typically 10% from the measured ones, and within 25% four times in five, though small ones can be far off."}, "notes": ["The gradients are for atoms at rest. Vzz is the tensor's principal value of largest size. A coupling is the size of eQVzz/h, for the isotope's tabulated quadrupole moment Q (Stone, IAEA, INDC(NDS)-0833, 2021). A site's number counts its element's sites in the structure's order.", "The remaining notes are on the crystal's structure and ground state.", "The gap of a halide in r²SCAN+rVV10 is typically 25 to 35% too narrow, by our tests."], "values": {"sites": {"Cs": {"Vzz_1e21_V_per_m2": 9.56, "asymmetry": 0.61, "isotope": "133Cs", "quadrupole_coupling_size_MHz": 0.793, "highest_NQR_line_MHz": 0.163}, "Mg": {"Vzz_1e21_V_per_m2": 0.0}, "Cl1": {"Vzz_1e21_V_per_m2": 0.0}, "Cl2": {"Vzz_1e21_V_per_m2": 4.57, "asymmetry": 0.0, "Vzz_axis": "along ⟨100⟩ (towards a neighbouring Mg)", "isotope": "35Cl", "quadrupole_coupling_size_MHz": 9.02, "highest_NQR_line_MHz": 4.51}}}, "structure": {"cell": {"a": 13.493}, "sites": [["Cs", "24d", 0, 0.25, 0.25], ["Mg", "4a", 0, 0, 0], ["Cl", "8c", 0.25, 0.25, 0.25], ["Cl", "24e", 0.1908, 0, 0]], "relaxed_in": "r²SCAN+rVV10", "starting_structure": "a calculated one, made by putting other elements into a structure from the Materials Project or the Crystallography Open Database and relaxing it with the learned potential PET-OMat"}, "ground_state": {"method": "r²SCAN+rVV10", "program": "dft", "energy_above_hull_meV_per_atom": 76, "magnetic_order": "none"}, "notes_on_the_results": {"notes": ["By Löwdin's projections, Cl2's p orbital along the axis of Vzz holds 1.87 electrons, and the two across it 1.86 each on average. These counts move charge from anions to cations, so they compare only between sites with like neighbours, and to about 0.03 electron. In our tests an imbalance of under 0.2 electron followed the gradient poorly."]}, "run_times": {"this_property": ["r²SCAN+rVV10 single point with electric field gradients (15 atoms, 4×4×4 k-mesh): 28 s on 4 vCPUs (Intel Xeon).", "r²SCAN+rVV10 single point (15 atoms, 4×4×4 k-mesh): 36 s on 4 vCPUs (Intel Xeon).", "Together these used 4.3 vCPU-minutes."]}}